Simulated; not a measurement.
{"formula": "LaCo3O6", "space_group": "C2/m", "property": "band gap", "method": {"name": "HSE06, without phonons or spin–orbit coupling, but for the values that name the coupling", "program": "dft", "known_error": "In our tests on eight compounds of Cr, Fe, Co or Ni without moments, HSE06's gap was always wider than the measured one, by 0.5 to 2.3 eV, about as much as it lay above plain r²SCAN's."}, "notes": ["If this gap lies between the filled and the empty d levels of Co, HSE06 may overstate it, since in pyrite it sets such levels over 1 eV farther apart than GW does (Zhang and Jiang, 2021, Front. Chem. 9, 747972).", "HSE06's band edges were sought on its k-mesh, at points where the ground state's bands lie at or near their edges, and where its own levels pointed to a narrower gap. So a place that symmetry doesn't fix is usually taken from those bands, and is only rough.", "Coordinates of k are in the reciprocal axes of the conventional cell."], "structure": {"cell": {"a": 4.897, "b": 8.479, "c": 5.813, "beta": 106.19}, "sites": [["La", "2a", 0, 0, 0], ["Co", "2d", 0, 0.5, 0.5], ["Co", "4h", 0, 0.1679, 0.5], ["O", "4i", 0.2261, 0, 0.6787], ["O", "8j", 0.2262, 0.3332, 0.6801]], "relaxed_in": "r²SCAN+U (U = 2.3 eV on Co)", "starting_structure": "a guess, made by putting other elements into another crystal's structure, and relaxing or resizing it with learned potentials"}, "values": {"band_gap_eV": 4.12, "gap_type": "indirect", "valence_top_at": "near k = (0.19, 0.45, 0.36)", "conduction_bottom_at": "near k = (0.24, 0.66, 0.2)", "least_direct_gap_eV": 4.17, "least_direct_gap_at": "near k = (0.22, 0.58, 0.25)", "band_gap_with_spin_orbit_eV": 4.12}, "ground_state": {"method": "r²SCAN+U", "program": "dft", "energy_above_hull_meV_per_atom": 6, "band_gap_eV": 2.8, "magnetic_order": "none"}, "notes_on_the_results": {"notes": ["At their nearest, the two edges' k-points lie 0.23 Å⁻¹ apart.", "Spin–orbit coupling doesn't change the gap in r²SCAN on this structure, and so is taken not to change HSE06's."]}, "run_times": {"this_property": ["HSE06 single point with band energies (10 atoms, 100 k-points, bands at 10 k-points): 18 s on 16 vCPUs (AMD EPYC).", "r²SCAN single point, 2 runs (10 atoms): 9 s (100 k-points) and 16 s (360 k-points) on 4 vCPUs (AMD EPYC).", "r²SCAN single point with band energies, 3 runs (10 atoms, 100 k-points): from 8 s (bands at 25 k-points) to 19 s (bands at 162 k-points) on 4 vCPUs (AMD EPYC), summing to 38 s.", "r²SCAN+SOC single point with band energies (10 atoms, 100 k-points, with a search for the band edges over many further k-points): 8 s on 16 vCPUs (AMD EPYC).", "Together these used 11 vCPU-minutes.", "Of these, the runs added for a hybrid functional (methods run: HSE06) used 4.8 vCPU-minutes.", "Of these, the runs added for a study of the band edges with spin–orbit coupling (methods run: r²SCAN, r²SCAN+SOC) used 6.3 vCPU-minutes.", "A calculation may also rest on runs that weren't added for it."]}}